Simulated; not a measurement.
{"formula": "Ba2BiHfO6", "space_group": "I4/m", "property": "optical response and colour of a metal", "method": {"name": "r²SCAN", "program": "dft", "known_error": "In our tests on 21 metals, its reflectance near 633 nm missed the measured one by 4 percentage points in the median, but by 19 to 28 in copper, TiN and AuAl₂, and in an earlier test by 38 in VN."}, "notes": ["The spectrum is that of independent particles, without local fields or spin–orbit coupling. The free electrons' damping isn't calculated, but taken as 0.1 eV. The transitions between bands are smeared by 0.1 eV, and their lifetimes, which would smooth peaks and dips, are left out.", "A reflectance is a flat surface's at normal incidence, and the colour is that of its mirror reflection in daylight. They and ε are means over polarisations. The film is free-standing and has that mean ε, and the sunlight is AM1.5G. The sphere is far smaller than the wavelength, and a value for a range is a mean over photon energy. The dip is the lowest clear local minimum from 390 to 750 nm, and its place is only rough.", "The lowest plasmon is taken as the first energy at which ε₁ rises through zero with an ε₂ under 2, or under 5 if that zero is sharp. The strongest peak of energy loss can lie far higher."], "caution": "The crystal's structure or ground state is in some doubt; see the notes after the results.", "structure": {"cell": {"a": 6.02, "c": 8.613}, "sites": [["Ba", "4d", 0, 0.5, 0.25], ["Bi", "2a", 0, 0, 0], ["Hf", "2b", 0, 0, 0.5], ["O", "4e", 0, 0, 0.2589], ["O", "8h", 0.2208, 0.2972, 0]], "relaxed_in": "r²SCAN", "starting_structure": "a calculated one from the Alexandria database"}, "values": {"unscreened_plasma_energy_of_free_electrons_eV": 2.58, "least_unscreened_plasma_energy_over_polarisations_eV": 2.49, "polarisation_of_plasmon_and_onset": "along c", "lowest_plasmon_eV": 1.21, "interband_onset_eV": 2.07, "width_of_clear_window_above_plasmon_eV": 0.86, "reflectance_percent": {"450 nm": 9, "550 nm": 20, "633 nm": 16, "650 nm": 14}, "permittivity_at_633_nm": {"ε1": 5.2, "ε2": 0.71}, "dip_in_reflectance": {"wavelength_nm": 430, "reflectance_percent": 7}, "interband_ε2": {"0.5 eV": 0.0, "0.75 eV": 0.0, "1 eV": 0.0, "1.25 eV": 0.0, "1.5 eV": 0.0, "2 eV": 0.91, "3 eV": 0.52, "5 eV": 1.2}, "colour_CIELAB": {"L*": 50, "a*": -13, "b*": 21, "C*": 25}, "sunlight_absorbed_by_an_opaque_piece_percent": 77, "daylight_through_a_10_nm_film_percent": 73, "width_of_hyperbolic_range_eV": 0.02, "absorption_of_a_small_sphere_in_water_um2_per_um3": {"400 to 700 nm": 8.3, "700 to 1350 nm": 6.5}, "mean_interband_ε2_from_800_to_2500_nm": 0.0}, "ground_state": {"method": "r²SCAN", "program": "dft", "energy_above_hull_meV_per_atom": 63, "magnetic_order": "none"}, "notes_on_the_results": {"notes": ["The free electrons' plasma energy is 2.58 eV (2.5 across c and 2.8 along c). The plasmon is given for light polarised along c, where the crystal conducts best. With the transitions between bands, the lowest plasmon lies at 1.21 eV, where that polarisation's ε₁ rises through zero and ε₂, with the free electrons' part, is 0.43. By axis, the lowest plasmons are: 1.08 eV across c and 1.21 eV along c.", "Up to 8 eV, the mean ε₂ of the transitions between bands has local peaks of 3.9 at 2.4 eV, 0.95 at 3.6 eV, 6.1 at 6.3 eV and 6.4 at 7.1 eV. For light polarised along c, the ε₂ of the transitions between bands first reaches 1 at 2.07 eV. It stays under 1 from the plasmon up to 2.07 eV, which is a clear window of 0.86 eV.", "At 633 nm, depending on the polarisation, it reflects 17% across c and 13% along c, a contrast of 3 points by the unrounded values.", "Between 0.5 and 5 eV, a small sphere of it in water absorbs with its most prominent peak at 0.85 eV, where its cross-section for each volume is 65 μm² per μm³ and ε is −3.3 + 0.99i for the polarisation that absorbs most. The sphere's plasmon needs ε₁ near −3.5 and a small ε₂.", "From 1.09 eV to 1.20 eV, ε₁ is negative for one polarisation and positive for another. But to count as hyperbolic it has to be larger in size than ε₂ in both, and no such range is 0.05 eV wide. Within that stretch it comes nearest at 1.14 eV, where ε is 0.56 + 0.41i across c and −0.67 + 0.51i along c.", "The remaining notes are on the crystal's structure and ground state.", "The crystal's relaxation began in space group P-1 with 10 atoms in the primitive cell, and ended within 0.03 Å of the higher symmetry of space group I4/m.", "By the formula's charges, its Bi has a partly filled s shell, so in the real crystal those ions may split into two valences and open a gap. In our tests BaBiO₃, SrBiO₃ and BiO₂ were metals with one Bi site, but had gaps in lower forms with two."]}, "run_times": {"this_property": ["r²SCAN single point with independent-particle optics (10 atoms, 7×7×7 k-mesh, 63 empty bands): 14 min on 16 vCPUs (AMD EPYC)."]}}